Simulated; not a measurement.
{"formula": "Sr2CoInO5", "space_group": "Cmc2_1", "property": "magnetic ordering temperature, exchange couplings and magnons", "method": {"name": "r²SCAN linear response, with a classical Monte Carlo", "program": "The DFT code and UppASD 6.0.2"}, "notes": ["The spins are turned slightly, with all the electrons free to relax, and the energy is mapped on E = −Σ J e·e over pairs of unit vectors, so a positive J favours parallel spins.", "The magnons are from linear spin-wave theory without anisotropy.", "The response leaves out the U with which the crystal was relaxed.", "The Curie–Weiss temperature is much rougher than an ordering temperature, and can have the wrong sign where couplings compete.", "A coupling's neighbours are the number of such pairs that an atom of its first site has, on average.", "With the same couplings, quantum spins S would have mean-field and Curie–Weiss temperatures (S + 1)/S times as large as these classical ones.", "An element's sites are numbered as they come in the structure.", "The remaining notes are on the crystal's structure and ground state.", "In our tests on oxides, the gap in r²SCAN with a U missed measured ones by 0.5 eV on average, and was about as often too wide as too narrow.", "r²SCAN+U can choose the wrong magnetic order, or give one to a crystal that really has none."], "caution": "Some of these results are doubtful; see the notes after them.", "structure": {"cell": {"a": 3.363, "b": 13.757, "c": 10.562}, "sites": [["Sr", "4a", 0, 0.1057, 0], ["Sr", "4a", 0, 0.1447, 0.3711], ["Co", "4a", 0, 0.4731, 0.2341], ["In", "4a", 0, 0.2089, 0.6618], ["O", "4a", 0, 0.0463, 0.6494], ["O", "4a", 0, 0.2841, 0.0259], ["O", "4a", 0, 0.3237, 0.2928], ["O", "4a", 0, 0.3672, 0.6822], ["O", "4a", 0, 0.492, 0.8958]], "relaxed_in": "r²SCAN+U (U = 2.3 eV on Co)", "starting_structure": "a calculated one from the Alexandria database"}, "values": {"neel_temperature_K": 85, "mean_field_temperature_K": 402, "curie_weiss_temperature_K": -377, "model_keeps_the_order": true, "magnon_bandwidth_meV": 56, "fastest_magnon_speed_km_per_s": 28, "slowest_magnon_speed_km_per_s": 0.45, "mean_spins_with_what_they_induce_μB": {"Co": 3.84}, "chief_couplings": [{"pair": "Co–Co", "distance_Å": 3.36, "neighbours": 2, "spins": "opposed", "J_meV": -48.1}, {"pair": "Co–Co", "distance_Å": 5.33, "neighbours": 2, "spins": "parallel", "J_meV": 0.8}, {"pair": "Co–Co", "distance_Å": 6.3, "neighbours": 4, "spins": "opposed", "J_meV": -1.0}, {"pair": "Co–Co", "distance_Å": 7.08, "neighbours": 4, "spins": "half opposed", "J_meV": -0.24}]}, "ground_state": {"method": "r²SCAN+U", "program": "dft", "energy_above_hull_meV_per_atom": 63, "magnetic_order": "antiferromagnetic"}, "notes_on_the_results": {"notes": ["In this calculation it is an insulator. The moments on O3 (0.11 μB) and O5 (0.40 μB) count as induced, and not as spins. Induced moments are by Hirshfeld's partitioning.", "All of one atom's couplings add up to: Co +104 meV. In such a sum each counts as positive where it favours this order. The model fades them out between 7 and 14 Å, and each sum is of the faded ones, though the chief couplings are given whole. In the model, parallel spins lie 101 meV per spin above this order, with the structure held.", "This order isn't quite stable in the model, but cooling it in UppASD finds nothing that is lower by a thousandth of its energy.", "In one direction its order has next to no stiffness, since its layers or chains are hardly coupled or since couplings cancel, and a lone layer or chain of such spins never quite orders. So the Monte Carlo's figure is only an estimate: the temperature at which the order spreads across the finite sample that was simulated, or across one of its layers. Whether and where the real crystal orders would depend on its anisotropy and on quantum fluctuations, which are left out.", "The response is on a k-mesh of 48 points, with a smearing of 0.05 eV."]}, "run_times": {"this_property": ["r²SCAN single point (36 atoms, 32 k-points, spin-polarised, light settings): 36 s on 16 vCPUs (AMD EPYC).", "r²SCAN single point with exchange couplings (36 atoms, 48 k-points, spin-polarised): 11 min on 16 vCPUs (Intel Xeon).", "UppASD, classical Heisenberg Monte Carlo temperature scan with the model's ground state and spin waves (4 spins and 180 couplings per cell, supercells of some thousands of spins): 2.0 min on 2 vCPUs (AMD EPYC).", "UppASD, classical Heisenberg Monte Carlo temperature scan with the model's ground state and spin waves, repeated with runs 16 times as long (4 spins and 180 couplings per cell, supercells of some thousands of spins): 19 min on 4 vCPUs (AMD EPYC).", "Together these used 4.4 vCPU-hours."]}}